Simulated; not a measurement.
{"formula": "CoO", "space_group": "R-3m", "property": "effective masses", "method": {"name": "r²SCAN+U without spin–orbit coupling or phonons, as the bare bands' conductivity masses, averaged over each edge's carriers at 300 K", "program": "The DFT code and BoltzTraP2 26.3.1", "known_error": "We have no test on magnets, whose masses depend strongly on the functional and the U."}, "notes": ["A carrier's mass is the harmonic mean over directions.", "The distance to the next band is the least at one k-point, among the states within 0.1 eV of the edge.", "The moments are held in their order, which a real crystal may have lost at 300 K. Another order, even of nearly the same energy, can halve or double a heavy mass.", "These masses can depend strongly on the U, and with the same U two codes differed by a quarter in one of our tests. Real carriers in such a crystal may hop as small polarons, which are left out.", "The remaining notes are on the crystal's structure and ground state.", "In our tests on oxides, the gap in r²SCAN with a U missed measured ones by 0.5 eV on average, and was about as often too wide as too narrow.", "r²SCAN+U can choose the wrong magnetic order, or give one to a crystal that really has none.", "With a U, an order of the d orbitals can distort a crystal far more than it really does."], "caution": "The crystal's structure or ground state is in some doubt; see the notes after the results.", "structure": {"cell": {"a": 3.025, "c": 7.321}, "sites": [["Co", "3a", 0, 0, 0], ["O", "3b", 0, 0, 0.5]], "relaxed_in": "r²SCAN+U (U = 2.3 eV on Co)", "starting_structure": "a measured one from the Crystallography Open Database"}, "values": {"electron_mass_mₑ": 1.7, "electron_masses_by_direction_mₑ": {"in the ab plane": 1.5, "along c": 2.4}, "electron_density_of_states_mass_mₑ": 2.0, "effective_density_of_conduction_states_at_300_K_per_cm3": 7.1e+19, "distance_to_the_next_conduction_band_of_its_spin_eV": 0.17, "hole_mass_mₑ": 2.9, "hole_masses_by_direction_mₑ": {"in the ab plane": 2.9, "along c": 3.0}, "hole_density_of_states_mass_mₑ": 7.2, "effective_density_of_valence_states_at_300_K_per_cm3": 4.9e+20, "distance_to_the_next_valence_band_of_its_spin_eV": 0.72}, "ground_state": {"method": "r²SCAN+U", "program": "dft", "energy_above_hull_meV_per_atom": 0, "magnetic_order": "antiferromagnetic"}, "notes_on_the_results": {"notes": ["The magnetic cell is twice as large as the crystal's primitive cell. That folds the bands, so the next band can be the same one, brought from another wavevector.", "The remaining notes are on the crystal's structure and ground state.", "The crystal's structure is within 0.1 Å of space group Fm-3m.", "The crystal's relaxation began in space group Fm-3m with 2 atoms in the primitive cell, and didn't keep that symmetry.", "The lowest calculated mixture of competing phases rests on the fitted energy of Co, with which that metal's compounds are usually off by 0.1 eV for each of its atoms, and seldom by over 0.3. Alloys and other metal-rich compounds of Co are left out in r²SCAN+U, and one of them might lower the mixture."]}, "run_times": {"this_property": ["r²SCAN+U single point with band energies, 5 runs (4 atoms, 864 k-points, spin-polarised): from 10 s (bands at 144 k-points) to 17 s (bands at 289 k-points) on 4 vCPUs (AMD EPYC), summing to 67 s.", "BoltzTraP2, band interpolation and Boltzmann transport (4 atoms, 8 bands, 479 irreducible k-points): 18 s on 4 vCPUs (AMD EPYC).", "Together these used 5.7 vCPU-minutes."]}}